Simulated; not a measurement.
{"formula": "Ca4Al2Si2O11", "space_group": "C2", "property": "orbital make-up of the electronic states", "method": {"name": "r²SCAN, with Löwdin's projections of the states", "program": "our DFT code", "known_error": "In our tests on 61 crystals, our DFT code and VASP agreed within 0.05 eV on a centre and 1 point on a share nine times in ten, but another choice of orbitals often changes a share by 10 to 60% of itself, and typically moves a centre by 0.1 eV, or by 0.3 for an early metal's d and 0.7 for a metal's p."}, "notes": ["Our DFT code projects the states on free atoms' orbitals, made orthogonal by Löwdin's method, and our own script averages over energy, so counts and shares are approximate.", "A shell's centre is the mean energy of the middle 80% of its filled states, over all its element's atoms, and its marks are the means around their 10% and 90% points. Its count includes its share of the bonds, so a formally empty shell has one too.", "What a shell has below the lowest energy that is counted, as in the 2s bands of N, O and F, is left out, so its count can be short.", "Energies are from the valence-band top, and states are counted down to −12 eV. A shell may have gaps between its marks, so its centre is a mean and needn't be a level. Weight in a distant band can pull a mark far out, and the centre too.", "The shares of the highest filled and the lowest empty state are means over any states that are degenerate with them. Those within 0.3 eV can differ, since a flatter band nearby can outweigh that state.", "The empty d shell of Ca is projected on for the shares, and not for the counts.", "The d shell of Ca is wide enough to take in part of the neighbours' states, so its weight in the filled states can be too high.", "The remaining notes are on the crystal's structure and ground state.", "The gap in r²SCAN is typically 20 to 30% too narrow, by our tests."], "caution": "Some of these results are doubtful; see the notes after them.", "structure": {"cell": {"a": 9.146, "b": 5.206, "c": 9.126, "beta": 109.53}, "sites": [["Ca", "2a", 0, 0, 0], ["Ca", "2b", 0, 0.5685, 0.5], ["Ca", "4c", 0.2382, 0.5062, 0.2215], ["Al", "4c", 0.1277, 0.507, 0.8793], ["Si", "4c", 0.1095, 0.0158, 0.3389], ["O", "2a", 0, 0.5335, 0], ["O", "4c", 0.0163, 0.7932, 0.7536], ["O", "4c", 0.0203, 0.2895, 0.2811], ["O", "4c", 0.1662, 0.9541, 0.5194], ["O", "4c", 0.2248, 0.225, 0.9906], ["O", "4c", 0.2483, 0.9958, 0.2623]], "relaxed_in": "r²SCAN", "starting_structure": "a calculated one from the Materials Cloud three-dimensional crystals database, as copied in the data set Massive Atomic Diversity"}, "values": {"filled_shells": {"Al 3p": {"electrons_per_atom": 0.7, "centre_eV": -4.51, "lower_mark_eV": -6.6, "upper_mark_eV": -2.3}, "Si 3p": {"electrons_per_atom": 0.9, "centre_eV": -4.51, "lower_mark_eV": -6.1, "upper_mark_eV": -2.4}, "O 2p": {"electrons_per_atom": 5.3, "centre_eV": -2.68, "lower_mark_eV": -5.6, "upper_mark_eV": -0.7}}, "shares_within_0.3_eV_of_the_valence_band_top_percent": {"O 2p": 94, "Ca 3d": 4, "the rest": 2}, "shares_within_0.3_eV_of_the_conduction_band_bottom_percent": {"Ca 3d": 28, "O 2p": 4, "Si 3p": 2, "Al 3p": 2, "the rest": 64}, "shares_of_the_highest_filled_state_percent": {"O 2p": 96, "Ca 3d": 3, "the rest": 2}, "shares_of_the_lowest_empty_state_percent": {"Ca 3d": 18, "Si 3p": 2, "O 2p": 2, "Al 3p": 1, "the rest": 77}}, "ground_state": {"method": "r²SCAN", "program": "our DFT code", "energy_above_hull_meV_per_atom": 34, "magnetic_order": "none"}, "notes_on_the_results": {"notes": ["The rest of the states lies in shells that aren't named, such as most elements' outer s, or in no orbital, as between the atoms. At the conduction-band bottom it is so large that the named shells are a poor description. Most metals' empty p shells aren't projected on, so their neighbours' counts and shares take in part of that weight."]}, "run_times": {"this_property": ["Our DFT code, r²SCAN single point with density of states, 2 runs (19 atoms, 6×6×6 k-mesh, 13×13×13 k-mesh for the density of states): 78 to 93 s each on 16 vCPUs (AMD EPYC).", "Of these, the runs added for the analysis of the shells used 25 vCPU-minutes.", "Of these, the runs added for the analysis of the band edges used 21 vCPU-minutes."]}}